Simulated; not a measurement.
{"formula": "Ag2CuBr2Cl", "space_group": "Cmc2_1", "property": "band gap", "method": {"name": "HSE06, without phonons or spin–orbit coupling, but for the values that name the coupling", "program": "dft", "known_error": "In our tests on 80 compounds of Cu or Ag, HSE06 missed the measured gap by 0.35 eV on average, and was usually too narrow."}, "notes": ["HSE06's band edges were sought on its k-mesh, at points where the ground state's bands lie at or near their edges, and where its own levels pointed to a narrower gap. So a place that symmetry doesn't fix is usually taken from those bands, and is only rough.", "Coordinates of k are in the reciprocal axes of the conventional cell.", "The remaining notes are on the crystal's structure and ground state.", "r²SCAN binds monovalent Cu in halides too weakly against divalent Cu and the metal, by 0.3 to 0.5 eV for each Cu atom in our tests against measurement. So it makes the real CuCl, CuBr and CuI unstable, and halides with less Cu too stable."], "caution": "The crystal's structure or ground state is in some doubt; see the notes after the results.", "structure": {"cell": {"a": 14.43, "b": 6.642, "c": 5.668}, "sites": [["Ag", "8b", 0.1637, 0.086, 0], ["Cu", "4a", 0, 0.4369, 0.4489], ["Br", "8b", 0.1561, 0.3067, 0.589], ["Cl", "4a", 0, 0.2461, 0.1049]], "relaxed_in": "r²SCAN+rVV10", "starting_structure": "a calculated one from the Alexandria database"}, "values": {"band_gap_eV": 1.8, "gap_type": "indirect", "valence_top_at": "near k = (0.67, 0, 0)", "conduction_bottom_at": "Γ", "least_direct_gap_eV": 1.99, "least_direct_gap_at": "Γ", "band_gap_with_spin_orbit_eV": 1.79}, "ground_state": {"method": "r²SCAN+rVV10", "program": "dft", "energy_above_hull_meV_per_atom": 57, "band_gap_eV": 0.68, "magnetic_order": "none"}, "notes_on_the_results": {"notes": ["At their nearest, the two edges' k-points lie 0.29 Å⁻¹ apart.", "The gap with spin–orbit coupling is HSE06's, less the 0.01 eV that the coupling takes from the gap in r²SCAN on this structure.", "The remaining notes are on the crystal's structure and ground state.", "The crystal's relaxation moved far from the starting structure."]}, "run_times": {"this_property": ["HSE06 single point with band energies (12 atoms, 75 k-points, bands at 7 k-points): 61 s on 16 vCPUs (Intel Xeon).", "r²SCAN single point, 2 runs (12 atoms): 13 s (36 k-points) and 28 s (160 k-points) on 4 vCPUs (Intel Xeon).", "r²SCAN single point with band energies (12 atoms, 96 k-points, bands at 96 k-points): 13 s on 16 vCPUs (Intel Xeon).", "r²SCAN single point with band energies, 2 runs (12 atoms, 96 k-points): 27 s (bands at 11 k-points) and 31 s (bands at 17 k-points) on 4 vCPUs (Intel Xeon).", "r²SCAN+SOC single point with band energies (12 atoms, 75 k-points, with a search for the band edges over many further k-points): 66 s on 16 vCPUs (Intel Xeon).", "Together these used 44 vCPU-minutes.", "Of these, the runs added for a study of the band edges with spin–orbit coupling (methods run: r²SCAN, r²SCAN+SOC) used 28 vCPU-minutes.", "A calculation may also rest on runs that weren't added for it."]}}